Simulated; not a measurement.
{"formula": "CaMg2Pd4Sn", "space_group": "R-3m", "property": "electric field gradients and quadrupole couplings", "method": {"name": "r²SCAN", "program": "our DFT code", "known_error": "In our tests on 74 crystals, 83 quadrupole couplings of various elements lay typically 10% from the measured ones, and within 25% four times in five, though small ones can be far off."}, "notes": ["The gradients are for atoms at rest. Vzz is the tensor's principal value of largest size. A coupling is the size of eQVzz/h, for the isotope's tabulated quadrupole moment Q (Stone, IAEA, INDC(NDS)-0833, 2021). A site's number counts its element's sites in the structure's order.", "Spin–orbit coupling is left out, which can move the gradients at and beside Sn. In our tests it moved some heavy elements' by next to nothing, and Bi's in Bi₂Se₃ by over half."], "caution": "Some of these results are doubtful; see the notes after them.", "structure": {"cell": {"a": 4.64, "c": 22.69}, "sites": [["Ca", "3a", 0, 0, 0], ["Mg", "6c", 0, 0, 0.25], ["Pd", "6c", 0, 0, 0.1303], ["Pd", "6c", 0, 0, 0.3818], ["Sn", "3b", 0, 0, 0.5]], "relaxed_in": "r²SCAN", "starting_structure": "a calculated one from the Alexandria database"}, "values": {"sites": {"Ca": {"Vzz_1e21_V_per_m2": 0.82, "asymmetry": 0.0, "isotope": "43Ca", "quadrupole_coupling_size_MHz": 0.808, "highest_NQR_line_MHz": 0.173}, "Mg": {"Vzz_1e21_V_per_m2": -0.04, "asymmetry": 0.0, "Vzz_axis": "along c (towards a neighbouring Pd)", "isotope": "25Mg", "quadrupole_coupling_size_MHz": 0.216, "highest_NQR_line_MHz": 0.065}, "Pd1": {"Vzz_1e21_V_per_m2": 5.52, "asymmetry": 0.0, "isotope": "105Pd", "quadrupole_coupling_size_MHz": 88.0, "highest_NQR_line_MHz": 26.4}, "Pd2": {"Vzz_1e21_V_per_m2": -4.47, "asymmetry": 0.0, "isotope": "105Pd", "quadrupole_coupling_size_MHz": 71.3, "highest_NQR_line_MHz": 21.4}, "Sn": {"Vzz_1e21_V_per_m2": -4.88, "asymmetry": 0.0}}}, "ground_state": {"method": "r²SCAN", "program": "our DFT code", "energy_above_hull_meV_per_atom": 94, "magnetic_order": "none"}, "notes_on_the_results": {"notes": ["The gradient at Pd1 and Pd2 is what is left of large parts that cancel. In our repeats of gradients over 0.3 × 10²¹ V/m² that passed our other checks, our DFT code's and VASP's sizes differed by over a quarter at 3 of 36 sites of Pd and 12 of 55 of Pt.", "At Ca, Pd1, Pd2 and Sn, a coarser mesh of k-points may change the gradient by up to a quarter, or by 0.04 × 10²¹ V/m² where it is small."]}, "run_times": {"this_property": ["Our DFT code, r²SCAN single point with electric field gradients (8 atoms, 2,916 k-points): 12 s on 16 vCPUs (AMD EPYC).", "Our DFT code, r²SCAN single point with electric field gradients (8 atoms, 1,372 k-points): 28 s on 4 vCPUs (Intel Xeon).", "Together these used 5.1 vCPU-minutes."]}}